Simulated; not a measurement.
{"formula": "CaMoF6", "space_group": "R-3", "property": "infrared spectrum", "method": {"name": "r²SCAN+U (U = 2.7 eV on Mo), from the harmonic vibrations at Γ and the Born charges, with those charges from Berry phases, and with the electronic permittivity in HSE06", "program": "dft", "known_error": "In our tests of r²SCAN on 200 measured infrared and Raman lines of 41 crystals, half of the frequencies were within 1.6% and nine in ten within 7%, soft ones worst, but no intensity was compared with a measurement; none of those tests was on a magnet."}, "notes": ["In our tests HSE06's electronic permittivity was 5% below the measured one in MnO, and 7 to 25% below PBEsol+U's in four oxides.", "By symmetry, the optical modes are 3Ag + 3Eg, seen in Raman spectra alone; and 4Au + 4Eu, seen in infrared spectra alone.", "Only a few kinds of bond are examined in naming a mode's motion, so it may also stretch others.", "The lines are at their harmonic, transverse frequencies. Stability away from Γ wasn't calculated. Intensities are areas, averaged over directions and for a mole of the formula as it's written. A relative one has the largest as 100, and is null where symmetry forbids the line. Brackets give the direction of the field that is absorbed. Only the main shares of the kinetic energy are given.", "The remaining notes are on the crystal's structure and ground state.", "The gap in r²SCAN+U may be too narrow, but a U on Mo or W can also open a gap in a crystal that is really a metal.", "r²SCAN+U can choose the wrong magnetic order, or give one to a crystal that really has none."], "caution": "The crystal's structure or ground state is in some doubt; see the notes after the results.", "values": {"infrared_active_lines": 8, "strongest_line_cm-1": 514, "its_intensity_km_per_mol": 1352, "total_intensity_km_per_mol": 2824, "highest_polar_longitudinal_frequency_cm-1": 663, "lines": [{"frequency_cm-1": 81, "symmetry": "Eg", "relative_intensity": null, "raman_active": true, "kinetic_energy": "F 100%", "motion": "turns MoF₆ groups"}, {"frequency_cm-1": 126, "symmetry": "Eu (⊥ c)", "relative_intensity": 8, "raman_active": false, "kinetic_energy": "F 90%", "motion": "bends MoF₆ groups"}, {"frequency_cm-1": 152, "symmetry": "Ag", "relative_intensity": null, "raman_active": true, "kinetic_energy": "F 100%", "motion": "turns MoF₆ groups"}, {"frequency_cm-1": 176, "symmetry": "Au (∥ c)", "relative_intensity": 6, "raman_active": false, "kinetic_energy": "F 71%, Ca 29%", "motion": "bends MoF₆ groups"}, {"frequency_cm-1": 183, "symmetry": "Eg", "relative_intensity": null, "raman_active": true, "kinetic_energy": "F 100%", "motion": "bends MoF₆ groups"}, {"frequency_cm-1": 205, "symmetry": "Eu (⊥ c)", "relative_intensity": 11, "raman_active": false, "kinetic_energy": "F 45%, Ca 40%"}, {"frequency_cm-1": 211, "symmetry": "Au (∥ c)", "relative_intensity": 7, "raman_active": false, "kinetic_energy": "F 81%, Mo 16%", "motion": "bends MoF₆ groups"}, {"frequency_cm-1": 226, "symmetry": "Ag", "relative_intensity": null, "raman_active": true, "kinetic_energy": "F 100%", "motion": "bends MoF₆ groups"}, {"frequency_cm-1": 307, "symmetry": "Eu (⊥ c)", "relative_intensity": 15, "raman_active": false, "kinetic_energy": "F 45%, Ca 36%, Mo 19%", "motion": "bends MoF₆ groups"}, {"frequency_cm-1": 310, "symmetry": "Au (∥ c)", "relative_intensity": 8, "raman_active": false, "kinetic_energy": "Ca 52%, F 32%, Mo 16%"}, {"frequency_cm-1": 347, "symmetry": "Eg", "relative_intensity": null, "raman_active": true, "kinetic_energy": "F 100%", "motion": "stretches Mo–F antisymmetrically"}, {"frequency_cm-1": 514, "symmetry": "Eu (⊥ c)", "relative_intensity": 100, "raman_active": false, "kinetic_energy": "F 74%, Mo 26%", "motion": "stretches Mo–F antisymmetrically"}, {"frequency_cm-1": 534, "symmetry": "Au (∥ c)", "relative_intensity": 55, "raman_active": false, "kinetic_energy": "F 71%, Mo 29%", "motion": "stretches Mo–F antisymmetrically"}, {"frequency_cm-1": 628, "symmetry": "Ag", "relative_intensity": null, "raman_active": true, "kinetic_energy": "F 100%", "motion": "stretches Mo–F symmetrically"}]}, "structure": {"cell": {"a": 5.478, "c": 15.049}, "sites": [["Ca", "3a", 0, 0, 0], ["Mo", "3b", 0, 0, 0.5], ["F", "18f", 0.0274, 0.4022, 0.2448]], "relaxed_in": "r²SCAN+U (U = 2.7 eV on Mo)", "starting_structure": "a calculated one from the Materials Project"}, "ground_state": {"method": "r²SCAN+U", "program": "dft", "energy_above_hull_meV_per_atom": 0, "magnetic_order": "ferromagnetic", "kind_of_order_is_decided_in_this_method": false}, "notes_on_the_results": {"notes": ["The Born charges, as means over directions and each element's atoms, are 2.63 for Ca, 4.23 for Mo and −1.14 for F. A line's dipole needn't follow from the mean Born charges, since their principal values run from −2.24 to −0.58 for F.", "The remaining notes are on the crystal's structure and ground state.", "The magnetic order is undecided, since the lowest states are too close to rank with confidence.", "The gap depends on the order: in r²SCAN+U and on the same k-points, another state, with opposed spins and no net moment, has a gap that is 0.09 eV wider."]}, "run_times": {"this_property": ["r²SCAN+U finite-difference Γ-point phonons with their ground state (8 atoms, 5×5×5 k-mesh, spin-polarised): 81 s on 16 vCPUs (AMD EPYC).", "r²SCAN+U single point with Berry-phase polarisation (8 atoms, 6×6×6 k-mesh, spin-polarised): 13 s on 4 vCPUs (AMD EPYC).", "r²SCAN+U single point with Berry-phase polarisation, 8 runs (8 atoms, 6×6×6 k-mesh, spin-polarised): 14 to 28 s each on 16 vCPUs (AMD EPYC), summing to 2.6 min.", "HSE06 single point (8 atoms, 50 k-points, spin-polarised): 41 s on 16 vCPUs (AMD EPYC).", "HSE06 DFPT permittivity and Born charges with their ground state (8 atoms, 50 k-points, further k-points of its own for the field's response, spin-polarised): 1.9 min on 16 vCPUs (AMD EPYC).", "Together these used 1.8 vCPU-hours."]}}